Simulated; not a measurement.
{"material": "Al(001) on YAlO₃(100) (orthorhombic perovskite structure)", "family": "metal films on oxides and halides", "design": {"metal": "Al(001)", "substrate": "YAlO3(100)"}, "interface": "Al(001) on YAlO₃(100) (orthorhombic perovskite structure)", "metal_structure": "fcc", "model": "A clean film on a clean face, at 0 K. It is strained to a common cell with at least six of its atoms to a layer, and never to a smaller one or a multiple of that, even where the two lattices match, so it usually meets the face at many different sites. The work of adhesion is the work to part them, or twice the metal's surface energy if that is less. The contact angle follows from it by the Young–Dupré equation.", "method": "r²SCAN+rVV10 with PAW at 450 eV, in the DFT code. The learned potential PET-MAD searched for the face's reconstruction and the film's placing, and DFT relaxed the lowest that it found, with the ceramic's lower half held and the film's outer layers rigid. There is no dipole correction. Each material's crystal and surface energy, and an insulator's band edges, were calculated once beforehand, and aren't among this design's timed runs.", "check_against_measurements": {"summary": "The work of adhesion was compared with published wetting, mostly read at second hand (Harding 1970, Ogino 1973, Li 1992, Gladkikh 2015, and others). Nearly all is of liquid drops, whose works were divided by 0.78, the median ratio of the liquids' measured tensions to the calculated surface energies. On 46 pairs, changes were 0.73 J/m² off, against 0.84 for predicting none, but changes of substrate alone were no better than predicting none, and Fe, Co and Ni on silica came out about 1 J/m² too low. So the least change is supported only for a change of metal. A single contact angle, fitted to all pairs, does better, at 0.60. Pairs that reacted in the laboratory were left out, though some are allowed here, such as Ti on MgO. The angle was not scored, and the height and the barrier are unchecked. Three pairs that were found later, on Y₂O₃ and BaTiO₃, were missed by 0.4 to 0.6 J/m², and leave those figures nearly as they are. Only 16 of the listed crystals were compared, so the rest are unchecked, as are films of Sb, Bi and compounds.", "properties": {"work of adhesion": {"bar": "missed, with an error in a change of 0.73 J/m² where at most 0.45 was allowed, and 73% of signs right where 80% were needed", "least_change_taken_as_resolved": "0.8 J/m²"}}, "failed": {"a work of adhesion's change between two substrates": "an error in a change of 0.68 J/m², against a bar of 0.45 and 0.60 for predicting no change"}}, "known_limit": "The work to part is the strained film's, while the metal's surface energy is the unstrained one. The contact angle, the cap on the work of adhesion and any interface energy therefore mix the two, and may be biased where the strain changes the film's area by over 5%, as it does in this cell. The size of that bias wasn't calculated.", "work_of_adhesion_J_per_m2": 1.35, "work_to_part_J_per_m2": 1.35, "work_to_part_before_sides_relax_J_per_m2": 1.9, "work_to_part_by_PET_MAD_J_per_m2": 1.11, "given_back_as_sides_relax_J_per_m2": {"film": 0.12, "ceramic": 0.43}, "contact_angle_degrees": 83, "metal_surface_energy_J_per_m2": 1.2, "ceramic_surface_energy_mean_of_both_faces_J_per_m2": 1.93, "first_layer_above_highest_ceramic_atom_angstrom": 1.84, "first_layer_to_nearest_ceramic_atom": {"Al–O": {"least_angstrom": 1.81, "mean_angstrom": 2.55, "film_atoms": 9, "film_atoms_near_the_least": 4, "near_means_within_angstrom": 0.35}, "Al–Y": {"least_angstrom": 3.0, "mean_angstrom": 3.38, "film_atoms": 9, "film_atoms_near_the_least": 4, "near_means_within_angstrom": 0.35}, "Al–Al": {"least_angstrom": 3.05, "mean_angstrom": 3.47, "film_atoms": 9, "film_atoms_near_the_least": 4, "near_means_within_angstrom": 0.35}}, "in_the_top_angstrom_of_a_cell_of_the_bare_face": "4 O, 1 Y and 2 Al", "area_angstrom2": 76.1, "film_principal_strains": [0.0631, -0.0005], "angle_as_laid_between_film_shortest_in_plane_bond_and_face_shortest_repeat_degrees": 35.5, "k_mesh": [3, 3, 1], "electron_barrier_with_HSE06_edges_eV": 2.58, "ceramic_HSE06_gap_on_its_mesh_eV": 7.38, "barrier_range_over_the_middle_atoms_eV": 0.19, "barrier_definition": "The bulk's HSE06 conduction edge, lined up on the electrostatic potential at the slab's middle atoms, less the slab's r²SCAN+rVV10 Fermi level. The range is the span of those atoms' line-ups. That span is between single sites of a thin, relaxed slab, and isn't the mean's error. In 173 test designs the innermost atoms alone moved the mean by at most about 0.25 eV.", "bulk_HSE06_and_r2SCAN_edges_seconds_on_16_CPUs": 37, "crystals": ["YAlO₃ is indexed in Pnma, with a = 5.310 Å, b = 7.362 Å, c = 5.168 Å, as DFT relaxed it. It started from the Materials Project's entry mp-3792, which PET-MAD relaxed first."], "structure_relaxed_by_PET_MAD": {"cell_angstrom": [[-7.362, 5.168, 0.0], [-7.362, -5.168, 0.0], [0.0, 0.0, 28.802]], "elements": ["O", "O", "O", "O", "Y", "Y", "O", "O", "Al", "Al", "Al", "Al", "O", "O", "Y", "Y", "O", "O", "O", "O", "O", "O", "O", "O", "Y", "Y", "O", "O", "Al", "Al", "Al", "Al", "O", "O", "Y", "Y", "O", "O", "O", "O", "O", "O", "O", "O", "Y", "Y", "O", "O", "Al", "Al", "Al", "Al", "O", "O", "Y", "Y", "O", "O", "O", "O", "O", "O", "O", "O", "Y", "Y", "O", "O", "Al", "Al", "Al", "Al", "O", "O", "Y", "Y", "O", "O", "O", "O", "Al", "Al", "Al", "Al", "Al", "Al", "Al", "Al", "Al", "Al", "Al", "Al", "Al", "Al", "Al", "Al", "Al", "Al", "Al", "Al", "Al", "Al", "Al", "Al", "Al", "Al", "Al", "Al", "Al", "Al", "Al", "Al", "Al", "Al", "Al", "Al"], "positions_angstrom": [[-7.246, 1.644, 5.5], [-7.246, -3.524, 5.5], [-3.8, 1.644, 5.5], [-11.162, 1.644, 5.5], [-9.204, -2.726, 6.146], [-9.204, 2.442, 6.146], [-12.885, -0.428, 6.19], [-5.522, -0.428, 6.19], [-7.26, -5.041, 6.499], [-7.26, 0.127, 6.499], [-3.785, 0.127, 6.499], [-11.147, 0.127, 6.499], [-1.841, 0.217, 6.425], [-9.203, 0.217, 6.425], [-5.522, 2.555, 6.552], [-5.522, -2.613, 6.552], [-10.752, -1.499, 7.439], [-3.39, -1.499, 7.439], [-7.655, -1.499, 7.439], [-7.655, 3.669, 7.439], [-4.002, 1.036, 8.054], [-11.364, 1.036, 8.054], [-7.042, 1.036, 8.054], [-7.042, -4.132, 8.054], [-9.203, -0.115, 8.748], [-1.841, -0.115, 8.748], [-5.522, 3.032, 8.93], [-5.522, -2.137, 8.93], [-7.33, -2.571, 9.038], [-7.33, 2.597, 9.038], [-3.714, 2.597, 9.038], [-3.714, -2.571, 9.038], [-9.203, -2.997, 9.087], [-9.203, 2.172, 9.087], [-5.522, 0.053, 9.427], [-12.884, 0.053, 9.427], [-7.685, -1.067, 10.169], [-7.685, 4.102, 10.169], [-10.72, -1.067, 10.169], [-3.358, -1.067, 10.169], [-7.051, 1.534, 10.706], [-7.057, -3.644, 10.692], [-3.982, 1.53, 10.702], [-11.347, 1.524, 10.688], [-9.218, -2.544, 11.39], [-9.199, 2.634, 11.372], [-12.882, -0.428, 11.684], [-5.522, -0.414, 11.67], [-0.022, -0.016, 11.76], [-7.38, -0.011, 11.745], [-3.663, -0.007, 11.768], [-11.022, -0.017, 11.761], [-1.843, 0.423, 11.909], [-9.198, 0.432, 11.897], [-5.499, 2.5, 12.067], [-5.518, -2.645, 12.005], [-10.726, -1.553, 12.832], [-3.343, -1.542, 12.805], [-7.691, -1.544, 12.785], [-7.69, 3.613, 12.809], [-4.0, 0.996, 13.451], [-11.34, 1.035, 13.407], [-7.067, 1.0, 13.478], [-7.058, -4.165, 13.416], [-9.172, -0.047, 14.155], [-1.868, -0.06, 14.19], [-5.53, 2.92, 14.313], [-5.531, -2.248, 14.257], [-7.436, -2.573, 14.279], [-7.438, 2.629, 14.344], [-10.971, -2.571, 14.441], [-3.623, -2.552, 14.309], [-9.196, -3.053, 14.465], [-9.208, 2.152, 14.529], [-5.528, -0.056, 14.806], [-12.865, -0.062, 14.701], [-7.612, -1.202, 15.468], [-7.541, 4.116, 15.438], [-10.805, -0.934, 15.427], [-3.54, -1.129, 15.478], [-12.92, 1.444, 17.372], [-15.237, 3.408, 17.221], [-16.824, 1.073, 17.568], [-18.406, -1.398, 17.294], [-17.975, 4.823, 17.18], [-19.239, 2.2, 17.261], [-21.218, 0.597, 17.627], [-14.816, -0.769, 17.248], [-23.687, 1.813, 17.494], [-10.938, 1.756, 19.373], [-13.266, 3.52, 19.221], [-14.868, 1.242, 19.396], [-16.605, -1.098, 19.357], [-15.807, 5.194, 19.422], [-17.446, 3.004, 19.313], [-18.993, 0.589, 19.381], [-19.885, 4.589, 19.177], [-21.578, 2.5, 19.36], [-12.92, 1.516, 21.308], [-15.374, 3.238, 21.308], [-17.01, 0.941, 21.308], [-18.646, -1.356, 21.308], [-17.828, 4.961, 21.308], [-19.464, 2.664, 21.308], [-21.1, 0.367, 21.308], [-14.556, -0.781, 21.308], [-23.554, 2.09, 21.308], [-10.875, 1.803, 23.302], [-13.329, 3.526, 23.302], [-14.965, 1.228, 23.302], [-16.601, -1.069, 23.302], [-15.783, 5.248, 23.302], [-17.419, 2.951, 23.302], [-19.055, 0.654, 23.302], [-19.873, 4.674, 23.302], [-21.509, 2.377, 23.302]]}, "structure_relaxed_by_DFT": {"cell_angstrom": [[-7.362, 5.168, 0.0], [-7.362, -5.168, 0.0], [0.0, 0.0, 28.802]], "elements": ["O", "O", "O", "O", "Y", "Y", "O", "O", "Al", "Al", "Al", "Al", "O", "O", "Y", "Y", "O", "O", "O", "O", "O", "O", "O", "O", "Y", "Y", "O", "O", "Al", "Al", "Al", "Al", "O", "O", "Y", "Y", "O", "O", "O", "O", "O", "O", "O", "O", "Y", "Y", "O", "O", "Al", "Al", "Al", "Al", "O", "O", "Y", "Y", "O", "O", "O", "O", "O", "O", "O", "O", "Y", "Y", "O", "O", "Al", "Al", "Al", "Al", "O", "O", "Y", "Y", "O", "O", "O", "O", "Al", "Al", "Al", "Al", "Al", "Al", "Al", "Al", "Al", "Al", "Al", "Al", "Al", "Al", "Al", "Al", "Al", "Al", "Al", "Al", "Al", "Al", "Al", "Al", "Al", "Al", "Al", "Al", "Al", "Al", "Al", "Al", "Al", "Al", "Al", "Al"], "positions_angstrom": [[-7.246, 1.644, 5.5], [-7.246, -3.524, 5.5], [-3.8, 1.644, 5.5], [-11.162, 1.644, 5.5], [-9.204, -2.726, 6.146], [-9.204, 2.442, 6.146], [-12.885, -0.428, 6.19], [-5.522, -0.428, 6.19], [-7.26, -5.041, 6.499], [-7.26, 0.127, 6.499], [-3.785, 0.127, 6.499], [-11.147, 0.127, 6.499], [-1.841, 0.217, 6.425], [-9.203, 0.217, 6.425], [-5.522, 2.555, 6.552], [-5.522, -2.613, 6.552], [-10.752, -1.499, 7.439], [-3.39, -1.499, 7.439], [-7.655, -1.499, 7.439], [-7.655, 3.669, 7.439], [-4.002, 1.036, 8.054], [-11.364, 1.036, 8.054], [-7.042, 1.036, 8.054], [-7.042, -4.132, 8.054], [-9.203, -0.115, 8.748], [-1.841, -0.115, 8.748], [-5.522, 3.032, 8.93], [-5.522, -2.137, 8.93], [-7.33, -2.571, 9.038], [-7.33, 2.597, 9.038], [-3.714, 2.597, 9.038], [-3.714, -2.571, 9.038], [-9.203, -2.997, 9.087], [-9.203, 2.172, 9.087], [-5.522, 0.053, 9.427], [-12.884, 0.053, 9.427], [-7.685, -1.067, 10.169], [-7.685, 4.102, 10.169], [-10.72, -1.067, 10.169], [-3.358, -1.067, 10.169], [-7.051, 1.537, 10.676], [-7.057, -3.642, 10.662], [-3.983, 1.534, 10.675], [-11.35, 1.528, 10.657], [-9.218, -2.545, 11.424], [-9.198, 2.648, 11.406], [-12.882, -0.418, 11.663], [-5.524, -0.396, 11.648], [-0.022, -0.002, 11.757], [-7.382, 0.005, 11.74], [-3.664, 0.007, 11.765], [-11.022, 0.001, 11.751], [-1.843, 0.415, 11.876], [-9.199, 0.438, 11.863], [-5.506, 2.506, 12.052], [-5.52, -2.632, 11.986], [-10.752, -1.527, 12.802], [-3.371, -1.521, 12.78], [-7.68, -1.516, 12.762], [-7.652, 3.627, 12.786], [-4.004, 1.012, 13.405], [-11.344, 1.051, 13.351], [-7.059, 1.015, 13.423], [-7.052, -4.147, 13.358], [-9.158, -0.011, 14.162], [-1.873, -0.047, 14.219], [-5.514, 2.898, 14.293], [-5.543, -2.237, 14.205], [-7.436, -2.564, 14.237], [-7.428, 2.635, 14.317], [-10.961, -2.542, 14.369], [-3.64, -2.544, 14.271], [-9.204, -3.027, 14.308], [-9.212, 2.202, 14.381], [-5.531, -0.05, 14.765], [-12.86, -0.065, 14.627], [-7.634, -1.235, 15.457], [-7.513, 4.111, 15.411], [-10.794, -0.958, 15.398], [-3.562, -1.146, 15.457], [-12.911, 1.465, 17.292], [-15.213, 3.32, 17.174], [-16.914, 1.069, 17.378], [-18.444, -1.417, 17.25], [-18.015, 4.896, 17.113], [-19.348, 2.339, 17.315], [-21.162, 0.501, 17.575], [-14.788, -0.714, 17.188], [-23.595, 1.812, 17.353], [-10.888, 1.725, 19.232], [-13.262, 3.471, 19.171], [-14.914, 1.221, 19.246], [-16.587, -1.107, 19.218], [-15.811, 5.195, 19.28], [-17.396, 2.973, 19.191], [-18.964, 0.575, 19.282], [-19.883, 4.61, 19.12], [-21.548, 2.456, 19.241], [-12.914, 1.501, 21.141], [-15.368, 3.224, 21.141], [-17.004, 0.927, 21.141], [-18.64, -1.37, 21.141], [-17.822, 4.947, 21.141], [-19.458, 2.65, 21.141], [-21.094, 0.353, 21.141], [-14.55, -0.796, 21.141], [-23.548, 2.076, 21.141], [-10.868, 1.788, 23.136], [-13.322, 3.511, 23.136], [-14.958, 1.214, 23.136], [-16.594, -1.083, 23.136], [-15.776, 5.234, 23.136], [-17.412, 2.937, 23.136], [-19.048, 0.64, 23.136], [-19.866, 4.66, 23.136], [-21.502, 2.363, 23.136]]}, "run_times": ["search of a film's placings with PET-MAD (116 atoms): 98 s on 16 vCPUs (AMD EPYC).", "r²SCAN+rVV10 relaxation of a slab, 5 runs (36 to 116 atoms): 27 to 326 s each on 16 vCPUs (AMD EPYC, Intel Xeon).", "r²SCAN+rVV10 levels of a slab (116 atoms): 34 s on 16 vCPUs (AMD EPYC)."]}